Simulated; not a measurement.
{"material": "amorphous SiO₂/largely crystalline HfO₂ with an oxide layer of 50% Li and 50% Nb", "family": "dipole layers between amorphous silica and largely crystalline hafnia", "design": {"dopant": "Li", "codopant": "Nb", "share": 50}, "added_cations_1e14_per_cm2": {"Li": 3.63, "Nb": 3.63}, "method": "Learned potentials made this structure. NEP89 quenched the two films, and PET-MAD relaxed them, and then, with every mass set to 25 u, melted the middle of the stack at 5000 K, held it at 3200 K for 4.5 ps, cooled it to 1400 K in 9 ps and then to 100 K, and relaxed it. r²SCAN at 500 eV (PAW, Γ point, dipole correction) then relaxed it for up to 12 steps, towards 0.12 eV/Å. Atoms tagged 0 stayed where the potentials put them, and those tagged 2 moved as one body. The undoped stacks' and crystalline oxides' values were calculated beforehand in the DFT code, with the same PAW files. A threshold shift is the vacuum step of a blank, which is the same stack with a layer of HfO₂, less this stack's.", "check_against_measurements": "This method missed its check: for six elements, differences between mean shifts were 0.32 V off, where 0.25 was allowed and predicting no change gives 0.44. That supports a large change's direction, and not its size. The other quantities are unchecked. No measured shift was compared for Li. No measured shift was compared for Nb.", "limits": "There is no silicon channel, gate metal or fixed charge, and the layer was put at the interface by hand. The potentials have no explicit long-range electrostatics. PET-MAD's energies favour large dipoles more than r²SCAN's do, so it probably exaggerates differences between layers. The slab's free faces can set its gap. The melt's height is fixed by an assumed volume for each oxide, which the added thickness mostly repeats.", "note": "This is one small glass. Its step scatters from glass to glass by 0.6 to 1.2 V, depending on the layer, so only the mean of many is a prediction. A state's shares are as the DFT code divides it among the atoms, and another division would give other shares.", "zero_of_the_shifts": "The blank only adds HfO₂ to HfO₂, which should shift nothing, yet its vacuum step lies 0.26 ± 0.05 V from that of the stack with no layer, for an unknown cause. So the zero of these shifts is unsure by about that much, and those from the blank were mostly more negative than the measured ones.", "threshold_shift_of_all_cells_V": {"mean": -0.575, "standard_error": 0.079, "cells": 125, "mean_from_the_stack_with_no_layer": -0.315}, "r2SCAN": {"vacuum_step_hafnia_less_silica_eV": 0.554, "slab_gap_eV": 3.02, "highest_filled_state_shares": {"O": 0.96, "Si": 0.0, "Hf": 0.04, "Nb": 0.0, "Li": 0.0}, "lowest_empty_state_shares": {"O": 0.37, "Si": 0.01, "Hf": 0.08, "Nb": 0.54, "Li": 0.01}, "threshold_shift_V": -2.256, "largest_force_left_eV_per_angstrom": 0.09, "dopants": {"Li": {"effective_coordination_number": 3.16, "oxygen_bond_angstrom": 2.019, "share_of_its_oxygens_on_Si": 0.53, "share_of_its_oxygens_on_Hf": 0.53}, "Nb": {"effective_coordination_number": 4.83, "oxygen_bond_angstrom": 1.932, "share_of_its_oxygens_on_Si": 0.11, "share_of_its_oxygens_on_Hf": 0.83}}, "Si_O_Si_bridges": 46, "oxygens_on_one_Si": 5, "O_O_bonds": 0}, "structure_from_the_learned_potentials": {"cell_angstrom": [10.5, 10.5, 29.0], "elements": "O O O O O Si Si Si Si O Si Si O O O O O O O O Si Si O O Si Si O O O O Si O O Si Si O O Si O O Si Si Si Si O Si O O O O O O Si Si O O O Si O O O O O Si O O O O O Si O O Hf O Hf Hf Hf Hf O O O O O O O O O O O Hf O O O O O O O O O O O O O O Hf Hf Hf O O O O O Hf Hf Hf O O O O O Hf Hf Hf Hf Hf Hf O Hf O Hf Hf O O O O O Hf Hf O O Hf O O O Nb O O O Li Li O O Nb O Li O O O Li Nb O O Nb O", "tags": "01101001111001001110010101100011110000111111101110000111000000000011100122111121112121122122212112121221121221212121121212212222112211112122211211111111111111111111", "positions_angstrom": [[1.5, 6.109, 8.774], [10.414, 1.606, 11.86], [0.44, 9.848, 12.188], [9.453, 1.032, 5.447], [10.202, 7.328, 12.371], [4.208, 8.184, 6.453], [9.647, 2.476, 6.242], [8.883, 7.516, 11.367], [0.863, 8.314, 11.713], [3.66, 9.34, 10.577], [7.67, 3.453, 9.569], [3.072, 6.487, 8.641], [7.533, 4.379, 8.144], [9.594, 4.018, 12.634], [8.498, 3.562, 5.829], [2.8, 2.696, 7.767], [2.422, 1.688, 10.1], [1.3, 3.695, 11.215], [4.978, 7.791, 12.203], [9.347, 2.106, 7.805], [7.524, 4.675, 6.557], [10.231, 3.198, 11.384], [7.769, 8.031, 7.886], [4.052, 3.701, 11.134], [6.704, 9.218, 7.916], [0.196, 7.04, 9.122], [7.463, 6.875, 11.75], [3.265, 4.152, 5.682], [8.193, 6.123, 6.173], [9.105, 8.671, 5.646], [2.677, 2.799, 11.274], [6.303, 2.807, 12.278], [9.558, 0.501, 9.843], [6.584, 1.221, 12.21], [9.963, 10.041, 5.959], [0.976, 9.902, 5.439], [5.645, 8.907, 6.731], [2.952, 1.328, 8.631], [5.52, 0.366, 11.329], [2.805, 1.916, 12.628], [6.172, 6.831, 12.772], [3.674, 7.867, 11.248], [9.444, 0.181, 11.405], [5.594, 4.063, 11.589], [9.33, 6.647, 10.007], [2.338, 2.895, 6.21], [8.118, 0.774, 12.149], [3.698, 6.696, 10.135], [6.621, 4.537, 10.4], [3.351, 7.867, 7.806], [0.69, 3.065, 6.078], [9.98, 10.101, 7.581], [4.397, 5.188, 6.32], [4.932, 10.201, 9.997], [5.934, 9.108, 9.344], [5.602, 5.286, 12.714], [5.934, 4.643, 6.117], [2.359, 10.478, 6.054], [3.961, 5.355, 7.889], [3.424, 9.337, 5.633], [2.252, 0.192, 7.687], [2.692, 1.472, 5.46], [4.458, 0.77, 8.895], [8.807, 7.499, 6.779], [10.143, 7.243, 7.642], [4.354, 6.725, 5.706], [8.774, 9.093, 11.198], [9.233, 3.594, 10.157], [7.141, 2.008, 9.711], [9.003, 0.622, 8.363], [7.481, 0.161, 7.933], [0.784, 8.235, 10.08], [3.943, 5.08, 23.132], [5.093, 3.329, 23.556], [7.713, 8.556, 19.419], [4.975, 3.269, 17.18], [0.127, 7.467, 17.367], [2.533, 1.415, 19.469], [10.343, 3.339, 23.561], [8.442, 2.257, 14.798], [9.388, 8.614, 18.441], [4.325, 4.499, 18.885], [2.651, 3.337, 23.507], [9.302, 7.687, 15.819], [5.413, 5.08, 21.743], [1.344, 7.509, 15.53], [9.659, 5.855, 18.068], [5.412, 8.582, 21.74], [10.339, 10.338, 23.555], [7.408, 8.13, 15.908], [7.897, 10.336, 23.506], [7.939, 8.586, 21.549], [5.414, 1.584, 21.738], [5.746, 3.021, 15.322], [2.648, 10.334, 23.503], [4.191, 9.882, 16.58], [2.844, 9.773, 13.896], [2.692, 1.589, 21.548], [6.697, 10.24, 19.798], [2.69, 8.588, 21.543], [1.159, 1.522, 17.994], [5.09, 10.332, 23.553], [5.088, 6.83, 23.555], [6.394, 1.503, 17.194], [5.544, 6.082, 18.298], [1.278, 10.339, 22.03], [2.61, 5.753, 15.799], [7.941, 5.085, 21.551], [10.339, 6.835, 23.556], [3.916, 7.07, 18.961], [7.896, 6.839, 23.506], [6.447, 8.697, 17.731], [6.532, 3.333, 22.031], [5.41, 10.493, 18.17], [1.281, 3.339, 22.032], [1.447, 10.281, 19.97], [6.696, 6.843, 19.811], [7.943, 1.588, 21.55], [3.927, 10.15, 19.462], [7.9, 3.336, 23.508], [2.529, 5.217, 19.395], [3.941, 8.582, 23.129], [9.191, 8.585, 23.134], [8.388, 4.777, 17.168], [6.527, 6.832, 22.031], [9.194, 5.085, 23.135], [2.647, 6.837, 23.499], [3.946, 1.582, 23.131], [1.442, 6.918, 19.907], [1.477, 0.763, 13.489], [6.529, 10.334, 22.03], [0.162, 8.588, 21.744], [1.793, 5.798, 17.534], [6.68, 4.139, 18.039], [1.805, 3.369, 19.842], [2.702, 3.402, 16.265], [9.195, 1.588, 23.135], [2.617, 8.608, 19.441], [0.164, 1.591, 21.744], [2.692, 5.082, 21.546], [1.276, 6.836, 22.028], [0.838, 5.1, 14.693], [1.552, 0.508, 15.549], [0.162, 5.086, 21.742], [9.872, 3.931, 14.505], [4.091, 1.787, 18.224], [3.782, 7.46, 15.396], [7.093, 6.366, 16.943], [10.447, 6.976, 14.423], [4.551, 10.168, 13.159], [1.831, 8.788, 17.572], [7.447, 10.095, 15.6], [1.212, 2.284, 16.366], [8.392, 4.908, 15.141], [7.345, 6.091, 9.453], [10.098, 3.408, 16.546], [4.568, 5.24, 16.426], [6.032, 0.738, 13.682], [6.051, 4.896, 14.928], [2.797, 9.001, 15.727], [6.612, 7.285, 14.226], [0.586, 2.376, 14.362], [6.932, 1.42, 15.284], [2.307, 7.758, 12.136]]}, "structure_after_r2SCAN": {"cell_angstrom": [10.5, 10.5, 29.0], "elements": "O O O O O Si Si Si Si O Si Si O O O O O O O O Si Si O O Si Si O O O O Si O O Si Si O O Si O O Si Si Si Si O Si O O O O O O Si Si O O O Si O O O O O Si O O O O O Si O O Hf O Hf Hf Hf Hf O O O O O O O O O O O Hf O O O O O O O O O O O O O O Hf Hf Hf O O O O O Hf Hf Hf O O O O O Hf Hf Hf Hf Hf Hf O Hf O Hf Hf O O O O O Hf Hf O O Hf O O O Nb O O O Li Li O O Nb O Li O O O Li Nb O O Nb O", "tags": "01101001111001001110010101100011110000111111101110000111000000000011100122111121112121122122212112121221121221212121121212212222112211112122211211111111111111111111", "positions_angstrom": [[1.5, 6.109, 8.774], [10.271, 1.625, 11.896], [0.344, 9.869, 12.196], [9.453, 1.032, 5.447], [10.153, 7.353, 12.378], [4.208, 8.184, 6.453], [9.647, 2.476, 6.242], [8.844, 7.516, 11.368], [0.81, 8.346, 11.724], [3.633, 9.336, 10.532], [7.607, 3.451, 9.567], [3.072, 6.487, 8.641], [7.533, 4.379, 8.144], [9.498, 4.059, 12.658], [8.498, 3.562, 5.829], [2.8, 2.696, 7.767], [2.394, 1.68, 10.093], [1.21, 3.67, 11.217], [4.941, 7.804, 12.186], [9.347, 2.106, 7.805], [7.524, 4.675, 6.557], [10.131, 3.219, 11.426], [7.769, 8.031, 7.886], [3.967, 3.681, 11.177], [6.704, 9.218, 7.916], [0.186, 7.033, 9.133], [7.424, 6.864, 11.751], [3.265, 4.152, 5.682], [8.193, 6.123, 6.173], [9.105, 8.671, 5.646], [2.588, 2.775, 11.298], [6.27, 2.809, 12.246], [9.523, 0.497, 9.853], [6.489, 1.211, 12.28], [9.963, 10.041, 5.959], [0.976, 9.902, 5.439], [5.645, 8.907, 6.731], [2.952, 1.328, 8.631], [5.462, 0.37, 11.346], [2.671, 1.893, 12.652], [6.121, 6.84, 12.776], [3.635, 7.883, 11.241], [9.351, 0.18, 11.417], [5.517, 4.058, 11.591], [9.311, 6.64, 10.01], [2.338, 2.895, 6.21], [8.008, 0.707, 12.194], [3.672, 6.696, 10.141], [6.514, 4.518, 10.365], [3.351, 7.867, 7.806], [0.69, 3.065, 6.078], [9.98, 10.101, 7.581], [4.397, 5.188, 6.32], [4.92, 10.199, 10.003], [5.934, 9.115, 9.344], [5.536, 5.303, 12.684], [5.934, 4.643, 6.117], [2.359, 10.478, 6.054], [3.961, 5.355, 7.889], [3.424, 9.337, 5.633], [2.252, 0.192, 7.687], [2.692, 1.472, 5.46], [4.458, 0.77, 8.895], [8.807, 7.499, 6.779], [10.143, 7.243, 7.642], [4.354, 6.725, 5.706], [8.706, 9.084, 11.165], [9.15, 3.613, 10.183], [7.109, 1.995, 9.639], [9.003, 0.622, 8.363], [7.481, 0.161, 7.933], [0.75, 8.24, 10.085], [3.737, 5.194, 23.229], [4.887, 3.443, 23.654], [7.532, 8.666, 19.521], [4.797, 3.346, 17.272], [-0.05, 7.545, 17.49], [2.35, 1.507, 19.572], [10.137, 3.452, 23.658], [8.268, 2.336, 14.851], [9.221, 8.68, 18.566], [4.139, 4.59, 18.96], [2.445, 3.45, 23.605], [9.124, 7.789, 15.919], [5.208, 5.194, 21.84], [1.159, 7.571, 15.634], [9.459, 5.917, 18.118], [5.206, 8.696, 21.838], [10.134, 10.451, 23.653], [7.235, 8.2, 15.976], [7.692, 10.45, 23.604], [7.734, 8.7, 21.646], [5.208, 1.697, 21.835], [5.564, 3.104, 15.382], [2.442, 10.447, 23.601], [4.006, 9.948, 16.669], [2.663, 9.828, 13.966], [2.486, 1.702, 21.646], [6.502, 10.347, 19.881], [2.484, 8.701, 21.641], [0.995, 1.621, 18.076], [4.884, 10.446, 23.651], [4.882, 6.944, 23.653], [6.222, 1.574, 17.253], [5.355, 6.167, 18.402], [1.072, 10.452, 22.128], [2.421, 5.814, 15.894], [7.735, 5.198, 21.648], [10.133, 6.948, 23.654], [3.741, 7.169, 19.057], [7.69, 6.953, 23.604], [6.314, 8.808, 17.796], [6.326, 3.446, 22.128], [5.232, 10.581, 18.269], [1.076, 3.453, 22.13], [1.262, 10.387, 20.058], [6.504, 6.96, 19.886], [7.737, 1.702, 21.647], [3.739, 10.242, 19.543], [7.694, 3.45, 23.605], [2.343, 5.308, 19.505], [3.735, 8.695, 23.226], [8.985, 8.699, 23.232], [8.2, 4.844, 17.215], [6.322, 6.946, 22.129], [8.988, 5.198, 23.232], [2.441, 6.951, 23.597], [3.74, 1.696, 23.229], [1.237, 7.021, 19.983], [1.309, 0.803, 13.566], [6.323, 10.447, 22.128], [-0.044, 8.701, 21.842], [1.618, 5.873, 17.63], [6.5, 4.217, 18.101], [1.62, 3.472, 19.927], [2.506, 3.464, 16.339], [8.989, 1.701, 23.233], [2.428, 8.702, 19.554], [-0.042, 1.705, 21.842], [2.486, 5.196, 21.644], [1.071, 6.95, 22.125], [0.672, 5.162, 14.75], [1.343, 0.541, 15.622], [-0.044, 5.2, 21.84], [9.711, 3.993, 14.551], [3.928, 1.875, 18.327], [3.592, 7.529, 15.473], [6.885, 6.431, 16.983], [10.262, 7.031, 14.542], [4.357, 10.283, 13.273], [1.653, 8.864, 17.669], [7.251, 10.165, 15.613], [1.025, 2.336, 16.434], [8.253, 5.004, 15.178], [7.34, 6.071, 9.554], [9.92, 3.472, 16.584], [4.376, 5.309, 16.501], [5.863, 0.815, 13.73], [5.824, 5.042, 15.088], [2.607, 9.067, 15.83], [6.522, 7.305, 14.237], [0.452, 2.444, 14.403], [6.756, 1.508, 15.361], [2.267, 7.81, 12.129]]}, "run_times": ["melt and quench of 2 cells with the learned potential PET-MAD, 64 runs (164 atoms): 2,127 to 5,883 s each on 4 vCPUs (AMD EPYC, Intel Xeon).", "r²SCAN relaxation, 125 runs (164 atoms): 100 to 627 s each on 16 vCPUs (AMD EPYC, Intel Xeon).", "HSE06 single point, 4 runs (164 atoms): 667 to 823 s each on 16 vCPUs (AMD EPYC, Intel Xeon)."]}